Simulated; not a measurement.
{"formula": "SmSF", "space_group": "P4/nmm", "property": "large polarons", "method": {"name": "r²SCAN, by Fröhlich's model and Feynman's solution of it, from the band masses, the Born charges and the vibrations at Γ", "program": "our DFT code", "known_error": "In our tests on six simple semiconductors and halides, the electrons' coupling lay within 20% of the value that follows from measurements in five (listed by Devreese, arXiv:cond-mat/0004497) and was half of it in CuCl (whose measured phonon we took from memory), and holes, edges of d or f bands and compounds of Pb, Bi or Po weren't tested; none of those tests used our PAW files with 4f in the core."}, "notes": ["With 4f held in the core, the band edges are those of the other electrons, and the real crystal may have a 4f level between them.", "Masses are in electron masses, at the polar phonons' energy from each band edge, and α is the Fröhlich coupling. The model leaves out short-range forces, which can trap a carrier whatever its α.", "The remaining notes are on the crystal's structure and ground state.", "Sm is calculated as trivalent, with its 4f electrons held in the core, so their moment and levels are left out. Its PAW file is pslibrary's, regenerated with an added f projector that was set by agreement with VASP.", "Sm's empty 4f level may really lie below the conduction band, and narrow the gap.", "The gap in r²SCAN is typically 20 to 30% too narrow, by our tests."], "values": {"electron_frohlich_coupling": 1.4, "electron_polaron_binding_meV": 62, "electron_polaron_mass_m_e": 0.51, "hole_frohlich_coupling": 1.9, "hole_polaron_binding_meV": 85, "hole_polaron_mass_m_e": 1.0, "mean_longitudinal_polar_phonon_meV": 43}, "structure": {"origin_choice": 2, "cell": {"a": 3.875, "c": 6.878}, "sites": [["Sm", "2c", 0.25, 0.25, 0.2274], ["S", "2c", 0.25, 0.25, 0.6473], ["F", "2a", 0.75, 0.25, 0]], "relaxed_in": "r²SCAN", "starting_structure": "a measured one from the Crystallography Open Database"}, "ground_state": {"method": "r²SCAN", "program": "our DFT code", "energy_above_hull_meV_per_atom": 0, "magnetic_order_without_4f_moments": "none"}, "notes_on_the_results": {"notes": ["ε∞ is 5.37 and ε₀ is 15.0, and 1/ε∞ − 1/ε₀, as a mean over directions, is 0.120. The longitudinal polar modes that screen most lie between 39 and 50 meV.", "Electrons, at Γ: the conductivity mass is 0.39, and α uses ⟨√m⟩² = 0.42. Summed over the polar modes, α is 1.40, and with a mean phonon of 43 meV the length √(ħ/2mω) is 14.5 Å. The polaron is bound by 61.7 meV, and its mass is 0.51.", "Holes, at Γ: the conductivity mass is 0.64, and α uses ⟨√m⟩² = 0.76, over 2 bands. Summed over the polar modes, α is 1.90, and with a mean phonon of 43 meV the length √(ħ/2mω) is 10.8 Å. The polaron is bound by 84.8 meV, and its mass is 1.0. With the band's anisotropy, the coupling is taken to add to the polaron's mass as α = 2.43 would in a round band. The bands' mixing, which is left out, would make the polaron heavier. By direction and band, the masses run from about 0.20 to 3.4 or more, so one mass stands for them only roughly."]}, "run_times": {"this_property": ["Our DFT code, r²SCAN DFPT Γ-point phonons, permittivity and Born charges with their ground state (6 atoms, 150 k-points, 600-point k-mesh for the field's response in a reduced basis, 1,152-point k-mesh for the sum of the electric susceptibility): 2.7 min on 4 vCPUs (AMD EPYC).", "Our DFT code, r²SCAN single point with band energies (6 atoms, 100 k-points, bands at 49 k-points): 8 s on 4 vCPUs (AMD EPYC).", "Together these used 11 vCPU-minutes."]}}